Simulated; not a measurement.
{"series": "Wet etching by water, with 2 further water molecules: SiF₃ bound to another Si through O", "what_changes": "the group that leaves", "about": "These values are gathered from the members' own records, and the series may have further members that aren't given here. A pair of members is compared in the methods that have both. The methods disagree on it if two put it in opposite orders, each by more than any stated margin, and it's otherwise too close to tell if one is within that margin. Signs are counted likewise. A percentage is null where the mean size is within the margin. Agreement between methods doesn't show that they're right.", "quantities": [{"quantity": "the free-energy barrier at 25 °C, in kJ/mol, as the largest rise from the separate reactants, their complex or an intermediate", "methods_and_checks": ["Each cluster is a free molecule, whose name gives the bond that breaks after a dash, or as atoms 1 and 2 of its SMILES, and one step's rate isn't a film's etch rate. The functionals' values are def2-TZVPD single points by PySCF 2.15.1, in SMD water unless another continuum is named, on B3LYP-D4's structures, which a learned potential proposed, and with B3LYP-D4's vibrations. Any CCSD(T) is Psi4 1.11's DLPNO, with MP2's correction to the basis limit and ωB97M-V's solvation. The separate reactants are the cluster alone, and the etchant with its waters, each at 1 mol/L but for water, which is pure. Every method's barrier is along the path whose top is the lowest found by ωB97M-V, though it may start from a minimum beside that path, and every method's highest free energy is on that same path, which needn't be the lowest by the other methods. These calculations missed their check against measurements. ωB97M-V's barriers are 13 kJ/mol (17%) off on average for molecules in water, and order 49 of 53 clearly different pairs rightly, but its differences are about as far off as the measured ones are large. Against films' etch rates it's 27 kJ/mol (30%) off for Si, Ge and their compounds, and 44 (54%) too low for metals' oxides. It orders only 24 of 35 clear pairs of films rightly, and wrongly makes nitride faster than silica in dilute HF, and Ge slower than Si in H₂O₂."], "members": [{"member": "SiF₃–OSiH₃", "note": "Associative.", "ωB97M-V": 31.9, "PBE0-D3(BJ)": 35.0, "r²SCAN-D4": 27.4, "LC-ωPBE-D3(BJ)": 37.0, "CCSD(T)": 42.5, "ωB97M-V in C-PCM": 35.2}, {"member": "SiF₃–OSi(OH)₃", "note": "Associative.", "ωB97M-V": 34.4, "PBE0-D3(BJ)": 34.6, "r²SCAN-D4": 28.9, "LC-ωPBE-D3(BJ)": 38.3, "CCSD(T)": 44.4, "ωB97M-V in C-PCM": 36.1}], "agreement": {"margin": 4.0, "all methods": {"on_each_member's_sign": {"agree": 2, "disagree": 0}, "on_each_pair's_order": {"agree": 0, "disagree": 0, "too_close_to_tell": 1}}, "PBE0-D3(BJ) against ωB97M-V": {"on_each_member's_sign": {"agree": 2, "disagree": 0}, "on_each_pair's_order": {"agree": 0, "disagree": 0, "too_close_to_tell": 1}, "mean_difference": 1.65, "mean_absolute_difference_as_percent_of_the_mean_size": 5.0, "mean_absolute_difference_in_changes_between_members_as_percent_of_their_mean_size": null}, "r²SCAN-D4 against ωB97M-V": {"on_each_member's_sign": {"agree": 2, "disagree": 0}, "on_each_pair's_order": {"agree": 0, "disagree": 0, "too_close_to_tell": 1}, "mean_difference": -5.0, "mean_absolute_difference_as_percent_of_the_mean_size": 15.1, "mean_absolute_difference_in_changes_between_members_as_percent_of_their_mean_size": null}, "LC-ωPBE-D3(BJ) against ωB97M-V": {"on_each_member's_sign": {"agree": 2, "disagree": 0}, "on_each_pair's_order": {"agree": 0, "disagree": 0, "too_close_to_tell": 1}, "mean_difference": 4.5, "mean_absolute_difference_as_percent_of_the_mean_size": 13.6, "mean_absolute_difference_in_changes_between_members_as_percent_of_their_mean_size": null}, "CCSD(T) against ωB97M-V": {"on_each_member's_sign": {"agree": 2, "disagree": 0}, "on_each_pair's_order": {"agree": 0, "disagree": 0, "too_close_to_tell": 1}, "mean_difference": 10.3, "mean_absolute_difference_as_percent_of_the_mean_size": 31.1, "mean_absolute_difference_in_changes_between_members_as_percent_of_their_mean_size": null}, "ωB97M-V in C-PCM against ωB97M-V": {"on_each_member's_sign": {"agree": 2, "disagree": 0}, "on_each_pair's_order": {"agree": 0, "disagree": 0, "too_close_to_tell": 1}, "mean_difference": 2.5, "mean_absolute_difference_as_percent_of_the_mean_size": 7.5, "mean_absolute_difference_in_changes_between_members_as_percent_of_their_mean_size": null}}}, {"quantity": "the path's highest free energy above the separate reactants at 25 °C, in kJ/mol", "methods_and_checks": ["Each cluster is a free molecule, whose name gives the bond that breaks after a dash, or as atoms 1 and 2 of its SMILES, and one step's rate isn't a film's etch rate. The functionals' values are def2-TZVPD single points by PySCF 2.15.1, in SMD water unless another continuum is named, on B3LYP-D4's structures, which a learned potential proposed, and with B3LYP-D4's vibrations. Any CCSD(T) is Psi4 1.11's DLPNO, with MP2's correction to the basis limit and ωB97M-V's solvation. The separate reactants are the cluster alone, and the etchant with its waters, each at 1 mol/L but for water, which is pure. Every method's barrier is along the path whose top is the lowest found by ωB97M-V, though it may start from a minimum beside that path, and every method's highest free energy is on that same path, which needn't be the lowest by the other methods. These calculations missed their check against measurements. ωB97M-V's barriers are 13 kJ/mol (17%) off on average for molecules in water, and order 49 of 53 clearly different pairs rightly, but its differences are about as far off as the measured ones are large. Against films' etch rates it's 27 kJ/mol (30%) off for Si, Ge and their compounds, and 44 (54%) too low for metals' oxides. It orders only 24 of 35 clear pairs of films rightly, and wrongly makes nitride faster than silica in dilute HF, and Ge slower than Si in H₂O₂."], "members": [{"member": "SiF₃–OSiH₃", "ωB97M-V": 31.9, "PBE0-D3(BJ)": 35.0, "r²SCAN-D4": 27.4, "LC-ωPBE-D3(BJ)": 37.0, "CCSD(T)": 42.5, "ωB97M-V in C-PCM": 35.2}, {"member": "SiF₃–OSi(OH)₃", "ωB97M-V": 34.4, "PBE0-D3(BJ)": 34.6, "r²SCAN-D4": 27.8, "LC-ωPBE-D3(BJ)": 38.3, "CCSD(T)": 44.4, "ωB97M-V in C-PCM": 36.1}], "agreement": {"margin": 4.0, "all methods": {"on_each_member's_sign": {"agree": 2, "disagree": 0}, "on_each_pair's_order": {"agree": 0, "disagree": 0, "too_close_to_tell": 1}}, "PBE0-D3(BJ) against ωB97M-V": {"on_each_member's_sign": {"agree": 2, "disagree": 0}, "on_each_pair's_order": {"agree": 0, "disagree": 0, "too_close_to_tell": 1}, "mean_difference": 1.65, "mean_absolute_difference_as_percent_of_the_mean_size": 5.0, "mean_absolute_difference_in_changes_between_members_as_percent_of_their_mean_size": null}, "r²SCAN-D4 against ωB97M-V": {"on_each_member's_sign": {"agree": 2, "disagree": 0}, "on_each_pair's_order": {"agree": 0, "disagree": 0, "too_close_to_tell": 1}, "mean_difference": -5.55, "mean_absolute_difference_as_percent_of_the_mean_size": 16.7, "mean_absolute_difference_in_changes_between_members_as_percent_of_their_mean_size": null}, "LC-ωPBE-D3(BJ) against ωB97M-V": {"on_each_member's_sign": {"agree": 2, "disagree": 0}, "on_each_pair's_order": {"agree": 0, "disagree": 0, "too_close_to_tell": 1}, "mean_difference": 4.5, "mean_absolute_difference_as_percent_of_the_mean_size": 13.6, "mean_absolute_difference_in_changes_between_members_as_percent_of_their_mean_size": null}, "CCSD(T) against ωB97M-V": {"on_each_member's_sign": {"agree": 2, "disagree": 0}, "on_each_pair's_order": {"agree": 0, "disagree": 0, "too_close_to_tell": 1}, "mean_difference": 10.3, "mean_absolute_difference_as_percent_of_the_mean_size": 31.1, "mean_absolute_difference_in_changes_between_members_as_percent_of_their_mean_size": null}, "ωB97M-V in C-PCM against ωB97M-V": {"on_each_member's_sign": {"agree": 2, "disagree": 0}, "on_each_pair's_order": {"agree": 0, "disagree": 0, "too_close_to_tell": 1}, "mean_difference": 2.5, "mean_absolute_difference_as_percent_of_the_mean_size": 7.5, "mean_absolute_difference_in_changes_between_members_as_percent_of_their_mean_size": null}}}, {"quantity": "the free energy of the whole reaction with the neutral reagent, between separate molecules with no explicit water at 25 °C, in kJ/mol", "methods_and_checks": ["Each cluster is a free molecule, whose name gives the bond that breaks after a dash, or as atoms 1 and 2 of its SMILES, and one step's rate isn't a film's etch rate. The functionals' values are def2-TZVPD single points by PySCF 2.15.1, in SMD water unless another continuum is named, on B3LYP-D4's structures, which a learned potential proposed, and with B3LYP-D4's vibrations. Any CCSD(T) is Psi4 1.11's DLPNO, with MP2's correction to the basis limit and ωB97M-V's solvation. The separate reactants are the cluster alone, and the etchant with its waters, each at 1 mol/L but for water, which is pure.", "Against eight measured equilibria, ωB97M-V's net reactions are 28 kJ/mol (109%) too favourable for the four in which HF replaces a borate's OH, and 6 (47%) off on average for the rest."], "members": [{"member": "SiF₃–OSiH₃", "ωB97M-V": 1.5, "PBE0-D3(BJ)": 1.7, "r²SCAN-D4": 0.1, "LC-ωPBE-D3(BJ)": 3.7, "CCSD(T)": 4.0, "ωB97M-V in C-PCM": 2.2}, {"member": "SiF₃–OSi(OH)₃", "ωB97M-V": -0.7, "PBE0-D3(BJ)": -0.2, "r²SCAN-D4": -0.9, "LC-ωPBE-D3(BJ)": 1.0, "CCSD(T)": 1.4, "ωB97M-V in C-PCM": 0.6}], "agreement": {"margin": 4.0, "all methods": {"on_each_member's_sign": {"agree": 0, "disagree": 0, "too_close_to_tell": 2}, "on_each_pair's_order": {"agree": 0, "disagree": 0, "too_close_to_tell": 1}}, "PBE0-D3(BJ) against ωB97M-V": {"on_each_member's_sign": {"agree": 0, "disagree": 0, "too_close_to_tell": 2}, "on_each_pair's_order": {"agree": 0, "disagree": 0, "too_close_to_tell": 1}, "mean_difference": 0.35, "mean_absolute_difference_as_percent_of_the_mean_size": null, "mean_absolute_difference_in_changes_between_members_as_percent_of_their_mean_size": null}, "r²SCAN-D4 against ωB97M-V": {"on_each_member's_sign": {"agree": 0, "disagree": 0, "too_close_to_tell": 2}, "on_each_pair's_order": {"agree": 0, "disagree": 0, "too_close_to_tell": 1}, "mean_difference": -0.8, "mean_absolute_difference_as_percent_of_the_mean_size": null, "mean_absolute_difference_in_changes_between_members_as_percent_of_their_mean_size": null}, "LC-ωPBE-D3(BJ) against ωB97M-V": {"on_each_member's_sign": {"agree": 0, "disagree": 0, "too_close_to_tell": 2}, "on_each_pair's_order": {"agree": 0, "disagree": 0, "too_close_to_tell": 1}, "mean_difference": 1.95, "mean_absolute_difference_as_percent_of_the_mean_size": null, "mean_absolute_difference_in_changes_between_members_as_percent_of_their_mean_size": null}, "CCSD(T) against ωB97M-V": {"on_each_member's_sign": {"agree": 0, "disagree": 0, "too_close_to_tell": 2}, "on_each_pair's_order": {"agree": 0, "disagree": 0, "too_close_to_tell": 1}, "mean_difference": 2.3, "mean_absolute_difference_as_percent_of_the_mean_size": null, "mean_absolute_difference_in_changes_between_members_as_percent_of_their_mean_size": null}, "ωB97M-V in C-PCM against ωB97M-V": {"on_each_member's_sign": {"agree": 0, "disagree": 0, "too_close_to_tell": 2}, "on_each_pair's_order": {"agree": 0, "disagree": 0, "too_close_to_tell": 1}, "mean_difference": 1.0, "mean_absolute_difference_as_percent_of_the_mean_size": null, "mean_absolute_difference_in_changes_between_members_as_percent_of_their_mean_size": null}}}]}